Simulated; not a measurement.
{"formula": "Li5TaO5", "space_group": "C2/m", "property": "point defect", "of": {"defect": "interstitial H"}, "method": {"name": "DD-RSH-CAM supercell at one k-point, with the atoms held where r²SCAN left them after a search in PBEsol, and corrected for its size", "program": "VASP 6.6.1, with our DFT code for the band gap and the permittivities, and pydefect 0.10.1 for the correction", "known_error": "Hydrogen's levels were 0.13 eV from measured ones on average in eight semiconductors, though in wide gaps it came out deep where a shallow state is also seen."}, "notes": ["Charges from +1 to −1 were calculated, in a supercell of 88 atoms whose images lie 9.7 Å apart. There, at one mean-value k-point, away from Γ, VASP relaxed eleven defect structures with PBEsol, and then, with r²SCAN, the best at each charge that the defect held. A relaxation stops, often at its first step in the second functional, once it is predicted to gain under 4 meV more in the first or 8 meV in the second, and that gain is counted. One that runs out of steps may have up to 50 meV left. The size correction (after Kumagai and Oba) uses a static permittivity of 12 to 33 by axis.", "Only its likeliest places were calculated, so a lower one may have been missed. Only the nearest neighbours are listed, so longer bonds may be left out.", "The remaining notes are on the crystal's structure and ground state.", "In a wide-gap oxide of Ti, V, Nb, Ta, Mo or W, the gap in r²SCAN is typically 0 to 15% below the measured edge of absorption, by our tests."], "caution": "The crystal's structure or ground state is in some doubt; see the notes after the results.", "values": {"host_band_gap_eV": 7.3, "stable_charges": [1, -1], "transition_levels": [{"charges": "+1/-1", "above_valence_band_eV": 4.63, "below_conduction_band_eV": 2.67}]}, "structure": {"cell": {"a": 9.709, "b": 3.993, "c": 5.794, "beta": 108.64}, "sites": [["Li", "2a", 0, 0, 0], ["Li", "4i", 0.2856, 0, 0.1535], ["Li", "4i", 0.3081, 0, 0.6393], ["Ta", "2c", 0, 0, 0.5], ["O", "2d", 0, 0.5, 0.5], ["O", "4i", 0.1459, 0, 0.3265], ["O", "4i", 0.1569, 0, 0.8177]], "relaxed_in": "r²SCAN", "starting_structure": "a calculated one from the Materials Project"}, "ground_state": {"method": "r²SCAN", "program": "our DFT code", "energy_above_hull_meV_per_atom": 4, "magnetic_order": "none"}, "notes_on_the_results": {"notes": ["VASP then ran DD-RSH-CAM on four of the defect's structures and on the perfect cell, with the atoms held. Those are the states that were stable in r²SCAN or might become so, and the hybrid hasn't tested any other charge. The valence-band top is the perfect cell's highest level, moved by r²SCAN's step from its k-point to the true top, and the gap of 7.3 eV is DD-RSH-CAM's by our DFT code. These values leave out spin–orbit coupling, which narrows the ground state's gap by 0.05 eV. DD-RSH-CAM's share of exact exchange falls from 100% at short range to 30% at long range, which is the inverse of the crystal's electronic permittivity, and is half way between at 0.4 Å. Where a band edge is made of d levels whose shell isn't full, DD-RSH-CAM's gap can be far too wide: by 1 to 3 eV in the monoxides from MnO to NiO (Liu et al., 2020, J. Phys.: Condens. Matter 32, 015502). In our tests it is 0.7 eV too wide in TiO₂, whose shell is empty, and in LiCoO₂, whose cobalt has no moment, it is 6.5 eV where HSE06 gives 4.2.", "As the Fermi level rises through the gap, the defect's charge goes from +1 to −1. (+1/−1) lies 4.63 eV above the valence-band top and 2.67 eV below the conduction-band bottom. It takes more than one electron at once (negative U), and there the charge 0 lies 1.68 eV higher.", "Counting from the valence-band top, the study from r²SCAN's energies, in HSE06's gap of 5.4 eV, has (+1/−1) at 3.18 eV. That puts (+1/−1) 2.18 eV below HSE06's conduction-band bottom.", "At a charge of +1, it has 1 O at 0.97 Å. At a charge of −1, it has 4 Li at 1.78 to 2.07 Å.", "The remaining notes are on the crystal's structure and ground state.", "Learned potentials relaxed some other structures of this formula and put them higher, and DFT didn't calculate them, so one may still be lower."]}, "run_times": {"this_property": ["Our DFT code, r²SCAN DFPT permittivity and Born charges with their ground state (11 atoms, 100 k-points, further k-points of its own for the field's response): 9 s on 16 vCPUs (AMD EPYC).", "Our DFT code, RPA@r²SCAN dielectric matrix at one q-point with its ground state (11 atoms, 6 k-points, 955 empty bands, 150 eV screening cutoff): 10 s on 16 vCPUs (AMD EPYC).", "Our DFT code, DD-RSH-CAM single point (11 atoms, 50 k-points): 19 s on 16 vCPUs (AMD EPYC).", "Our DFT code, DD-RSH-CAM's screened stand-in single point with band energies (11 atoms, 50 k-points, bands at 5 k-points): 40 s on 16 vCPUs (AMD EPYC).", "Our DFT code, r²SCAN single point (11 atoms, 100 k-points): 6 s on 4 vCPUs (AMD EPYC).", "Our DFT code, HSE06 single point with band energies (11 atoms, 50 k-points, bands at 5 k-points): 25 s on 16 vCPUs (AMD EPYC).", "Our DFT code, r²SCAN single point with band energies (11 atoms, 240 k-points, bands at 4 k-points): 8 s on 4 vCPUs (AMD EPYC).", "Our DFT code, r²SCAN DFPT Γ-point phonons, permittivity and Born charges with their ground state (11 atoms, 100 k-points, further k-points of its own for the field's response): 19 s on 16 vCPUs (AMD EPYC).", "pydefect, finite-size charge corrections, 17 runs: 2 to 7 s each on 4 vCPUs (AMD EPYC), summing to 54 s.", "Its runs, timed or not, include those on the perfect crystal, and the semilocal search for the defect's structures."]}}